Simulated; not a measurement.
{"formula": "Mg0.75Mn0.25Se", "space_group": "P6_3mc", "property": "random alloy", "of": {"alloy": "Mg1-xMnxSe", "x": 0.25}, "method": {"name": "r²SCAN+rVV10 on a special quasirandom cell of 64 atoms, at 0 K and without the entropy of mixing; the gap is HSE06's without spin–orbit coupling, from that cell's highest filled level to its lowest empty one", "program": "The DFT code, and icet 4.0 for the arrangement", "known_error": "In our tests on eight chalcogenides of divalent manganese, HSE06 missed the measured gap by 0.3 eV on average, and was about 1 eV too narrow in the one oxide."}, "notes": ["The gap is that of one small arrangement, whose outermost levels may lie on a few atoms, so it can differ in a larger cell.", "The cell's spins were started in the antiferromagnetic order that was found for MnSe. No other start was tried, so a lower state may exist, and a real alloy's spins may be disordered. The mixing energy is taken from each end member's own lowest state, which for MgSe has no moments.", "Without a U, r²SCAN's gap in a compound with moments on an open d shell can be several times too narrow, or missing.", "r²SCAN+rVV10 can choose the wrong magnetic order for an end member, or give one to a crystal that really has none.", "The distances are means over each shared site's 4 nearest atoms.", "The formation energy is relative to hcp Mg, antiferromagnetic δ-Mn (lower in r²SCAN+rVV10 than its usual form) and trigonal Se."], "structure": {"cell": {"a": 4.19, "c": 6.779}, "sites": [[{"Mg": 0.75, "Mn": 0.25}, "2b", "1/3", "2/3", 0], ["Se", "2b", "1/3", "2/3", 0.3779]], "relaxed_in": "r²SCAN+rVV10", "starting_structure": "one between the relaxed MgSe and MnSe, both begun in the structure of MgSe, which is a calculated one from the Materials Project"}, "values": {"band_gap_eV": 3.44, "mixing_energy_meV_per_atom": 5.7, "interaction_parameter_eV_per_shared_site": 0.061, "formation_energy_eV_per_atom": -1.311, "net_spin_moment_μB_per_atom": 0.0, "mean_sizes_of_spin_moments_in_atomic_spheres_μB": {"Mn": 4.3}, "density_g_per_cm3": 3.57, "volume_Å3_per_atom": 25.77, "volume_above_vegards_law_percent": 0.3, "mean_nearest_neighbour_distances_Å": {"Mg–Se": 2.57, "Mn–Se": 2.54}}, "ground_state": {"method": "r²SCAN+rVV10", "program": "dft", "energy_above_hull_meV_per_atom": 27}, "notes_on_the_results": {"notes": ["Among measured and predicted phases the hull is of MgSe (Fm-3m) and MnSe (P6_3/mmc), and lies 21 meV per atom below the end members in this structure, from which the mixing energy is taken.", "The search for the arrangement kept half of the Mn atoms on the sites of each direction of spin, as a random alloy has them on average.", "The structure is the supercell's average, in MgSe's symmetry, and the atoms lie up to 0.04 Å from its sites. A learned potential took the relaxation's first steps, and DFT finished it.", "Another structure of this formula, one built by analogy with a form of Cd₃MnSe₄, in space group Pmn2_1, lies 3 meV per atom above the crystal, which counts as a tie, and has nearly the same volume."]}, "run_times": {"this_property": ["r²SCAN+rVV10 single point, 2 runs (4 atoms): 5 s (144 k-points, spin-polarised) and 19 s (486 k-points) on 4 vCPUs.", "r²SCAN+rVV10 single point (64 atoms, 3×3×3 k-mesh, spin-polarised): 3.3 min on 16 vCPUs (Intel Xeon).", "r²SCAN+rVV10 relaxation (4 atoms, 144 k-points, 4 steps): 5 s on 4 vCPUs (AMD EPYC).", "r²SCAN+rVV10 relaxation (64 atoms, 8 k-points, spin-polarised, 4 steps): 12 min on 16 vCPUs (Intel Xeon).", "r²SCAN+rVV10 single point with band energies, 2 runs (4 atoms, 144 k-points): 8 s (bands at 64 k-points) and 8 s (bands at 3 k-points) on 4 vCPUs.", "r²SCAN+rVV10 single point with band energies, 2 runs (64 atoms, 3×3×3 k-mesh, spin-polarised): 17 min (bands at 29 k-points) and 25 min (bands at 53 k-points) on 16 vCPUs (Intel Xeon).", "The learned potential PET-OMat, first guess at the structure, which DFT may not use (4 atoms): 10 s on 4 vCPUs (AMD EPYC).", "r²SCAN+rVV10 single point, 11 runs (spin-polarised): from 7 s (4 atoms, 144 k-points) to 20 s (8 atoms, 192 k-points) on 4 vCPUs (AMD EPYC), summing to 2.1 min.", "r²SCAN+rVV10 relaxation (4 atoms, 245 k-points, spin-polarised, 5 steps): 13 s on 4 vCPUs (AMD EPYC).", "r²SCAN+rVV10 relaxation (8 atoms, 48 k-points, spin-polarised, 5 steps): 10 s on 16 vCPUs (AMD EPYC).", "r²SCAN+rVV10 single point with band energies, 3 runs (8 atoms, 192 k-points, spin-polarised): from 11 s (bands at 19 k-points) to 15 s (bands at 78 k-points) on 16 vCPUs (AMD EPYC), summing to 37 s.", "The learned potential PET-OMat, relaxations of the shaken end members, with the choice of their supercell (64 atoms): 83 s on 4 vCPUs (AMD EPYC).", "icet and the learned potential PET-OMat, search for a special quasirandom structure, and its relaxation to start DFT from, 2 runs (64 atoms): 30 to 34 s each on 4 vCPUs (AMD EPYC).", "HSE06 single point with band energies (64 atoms, 4 k-points, bands at 2 k-points, spin-polarised): 7.2 min on 32 vCPUs (Intel Xeon).", "Together these used 20 vCPU-hours.", "Its runs, timed or not, include those on its pure end members."]}}